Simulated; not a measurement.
{"material": "amorphous Al₂O₃ on 4H-SiC", "family": "amorphous insulators on GaN and silicon carbide", "design": {"channel": "4H-SiC", "host": "Al", "guest": null, "share": 0.5, "nitrogen": 0}, "what": "one periodic stack of amorphous Al₂O₃ and 4H-SiC(0001), with two interfaces", "formula": "Al46C120H24O81Si120", "method": "Quenched from the melt with the learned potential PET-MAD, and partly relaxed in r²SCAN with the channel's inner planes held. The barriers use this stack's line-up, HSE06 edges for the channel, and dielectric-dependent PBE0 edges for the vibrating glass. The channel is two mirrored halves, whose backs are capped with hydrogen and face each other across a gap.", "check_against_measurements": {"summary": "Barriers for holes were compared with 18 photoemission values from three groups, mostly of simple oxides on GaN. A change of insulator within one group's values was 0.63 eV off, against 1.03 eV for predicting no change, but among the metal oxides alone it was hardly better than predicting no change. Barriers for electrons failed the same check (1.6 eV off, no better than no change), and oxynitrides, the interface's own dipole and the other properties are unchecked.", "properties": {"barrier for holes": {"bar": "missed, with an error in a change of 0.63 eV, where 0.5 was allowed and predicting no change gives 1.03", "least_change_taken_as_resolved": "0.65 eV"}}, "failed": {"barrier for electrons": "an error in a change of 1.63 eV, against a bar of 0.50 and 1.60 for predicting no change"}}, "caveats": ["The hybrid's gaps of these glasses can miss those of real films by about 2 eV either way. Silica's is 9.9 eV against a measured 8.9 (Afanas'ev and Stesmans, 2000), and MgO's barriers on GaN are 2.3 eV for holes and 0.1 for electrons, against a measured 1.2 and 2.8 (Supardan and colleagues, 2019)."], "caution": "Some of these results are doubtful; see the notes after them.", "against_photoemission": "In this design's mean, the insulator's conduction edge over the channel's valence edge is 1.18 eV below one group's measured value, and the barrier for holes is 1.21 eV above one group's measured value.", "quench_ps": 13.8, "barriers_ev": {"electrons": null, "holes": null}, "r2scan_gap_at_one_k_point_ev": 2.676, "largest_force_left_ev_angstrom": 0.096, "structure_from_learned_potential": {"lattice_angstrom": [[9.228, 5.328, 0.0], [-9.228, 5.328, 0.0], [0.0, 0.0, 44.908]], "sites_fractional": [["Si", 0.9993, 0.505, 0.612], ["Si", 0.1723, 0.8401, 0.61], ["Si", 0.9948, 0.0061, 0.6089], ["Si", 0.1655, 0.3349, 0.6086], ["Si", 0.3332, 0.6649, 0.6123], ["Si", 0.3329, 0.1726, 0.6116], ["Si", 0.4962, 0.503, 0.6099], ["Si", 0.6626, 0.8435, 0.6123], ["Si", 0.4974, 0.0055, 0.6105], ["Si", 0.6691, 0.3446, 0.6099], ["Si", 0.8304, 0.6684, 0.6079], ["Si", 0.8371, 0.1737, 0.6114], ["C", 0.1688, 0.6708, 0.5979], ["C", 0.3333, 0.0063, 0.5963], ["C", 0.1646, 0.1669, 0.5959], ["C", 0.3329, 0.5031, 0.5954], ["C", 0.4966, 0.8357, 0.5973], ["C", 0.4983, 0.3377, 0.5962], ["C", 0.664, 0.6732, 0.5973], ["C", 0.8288, 0.0032, 0.596], ["C", 0.6676, 0.1728, 0.5978], ["C", 0.8367, 0.5064, 0.5951], ["C", 0.001, 0.8377, 0.5969], ["C", 0.9996, 0.3394, 0.5964], ["Si", 0.1673, 0.6671, 0.5549], ["Si", 0.3333, 0.0012, 0.5543], ["Si", 0.1664, 0.1665, 0.5541], ["Si", 0.3334, 0.5007, 0.554], ["Si", 0.4994, 0.8332, 0.5548], ["Si", 0.4992, 0.3338, 0.5543], ["Si", 0.6657, 0.6681, 0.5544], ["Si", 0.832, 0.0003, 0.5542], ["Si", 0.667, 0.1678, 0.555], ["Si", 0.8343, 0.5008, 0.5538], ["Si", 0.0006, 0.834, 0.5541], ["Si", 0.9994, 0.3345, 0.5545], ["C", 0.1667, 0.5, 0.5403], ["C", 0.3333, 0.8333, 0.5403], ["C", 0.1667, 1.0, 0.5403], ["C", 0.3333, 0.3333, 0.5403], ["C", 0.5, 0.6667, 0.5403], ["C", 0.5, 0.1667, 0.5403], ["C", 0.6667, 0.5, 0.5403], ["C", 0.8333, 0.8333, 0.5403], ["C", 0.6667, 1.0, 0.5403], ["C", 0.8333, 0.3333, 0.5403], ["C", 0.0, 0.6667, 0.5403], ["C", 0.0, 0.1667, 0.5403], ["Si", 0.1667, 0.5, 0.4981], ["Si", 0.3333, 0.8333, 0.4981], ["Si", 0.1667, 1.0, 0.4981], ["Si", 0.3333, 0.3333, 0.4981], ["Si", 0.5, 0.6667, 0.4981], ["Si", 0.5, 0.1667, 0.4981], ["Si", 0.6667, 0.5, 0.4981], ["Si", 0.8333, 0.8333, 0.4981], ["Si", 0.6667, 1.0, 0.4981], ["Si", 0.8333, 0.3333, 0.4981], ["Si", 0.0, 0.6667, 0.4981], ["Si", 0.0, 0.1667, 0.4981], ["C", 0.1667, 0.6667, 0.484], ["C", 0.3333, 0.0, 0.484], ["C", 0.1667, 0.1667, 0.484], ["C", 0.3333, 0.5, 0.484], ["C", 0.5, 0.8333, 0.484], ["C", 0.5, 0.3333, 0.484], ["C", 0.6667, 0.6667, 0.484], ["C", 0.8333, 0.0, 0.484], ["C", 0.6667, 0.1667, 0.484], ["C", 0.8333, 0.5, 0.484], ["C", 0.0, 0.8333, 0.484], ["C", 0.0, 0.3333, 0.484], ["Si", 0.1667, 0.6667, 0.442], ["Si", 0.3333, 0.0, 0.442], ["Si", 0.1667, 0.1667, 0.442], ["Si", 0.3333, 0.5, 0.442], ["Si", 0.5, 0.8333, 0.442], ["Si", 0.5, 0.3333, 0.442], ["Si", 0.6667, 0.6667, 0.442], ["Si", 0.8333, 0.0, 0.442], ["Si", 0.6667, 0.1667, 0.442], ["Si", 0.8333, 0.5, 0.442], ["Si", 0.0, 0.8333, 0.442], ["Si", 0.0, 0.3333, 0.442], ["C", 1.0, 0.5, 0.4281], ["C", 0.1667, 0.8333, 0.4281], ["C", 0.0, 0.0, 0.4281], ["C", 0.1667, 0.3333, 0.4281], ["C", 0.3333, 0.6667, 0.4281], ["C", 0.3333, 0.1667, 0.4281], ["C", 0.5, 0.5, 0.4281], ["C", 0.6667, 0.8333, 0.4281], ["C", 0.5, 1.0, 0.4281], ["C", 0.6667, 0.3333, 0.4281], ["C", 0.8333, 0.6667, 0.4281], ["C", 0.8333, 0.1667, 0.4281], ["Si", 1.0, 0.5, 0.386], ["Si", 0.1667, 0.8333, 0.386], ["Si", 0.0, 0.0, 0.386], ["Si", 0.1667, 0.3333, 0.386], ["Si", 0.3333, 0.6667, 0.386], ["Si", 0.3333, 0.1667, 0.386], ["Si", 0.5, 0.5, 0.386], ["Si", 0.6667, 0.8333, 0.386], ["Si", 0.5, 1.0, 0.386], ["Si", 0.6667, 0.3333, 0.386], ["Si", 0.8333, 0.6667, 0.386], ["Si", 0.8333, 0.1667, 0.386], ["C", 0.1667, 0.6667, 0.3719], ["C", 0.3333, 0.0, 0.3719], ["C", 0.1667, 0.1667, 0.3719], ["C", 0.3333, 0.5, 0.3719], ["C", 0.5, 0.8333, 0.3719], ["C", 0.5, 0.3333, 0.3719], ["C", 0.6667, 0.6667, 0.3719], ["C", 0.8333, 0.0, 0.3719], ["C", 0.6667, 0.1667, 0.3719], ["C", 0.8333, 0.5, 0.3719], ["C", 0.0, 0.8333, 0.3719], ["C", 0.0, 0.3333, 0.3719], ["H", 0.1667, 0.6667, 0.3481], ["H", 0.3333, 0.0, 0.3481], ["H", 0.1667, 0.1667, 0.3481], ["H", 0.3333, 0.5, 0.3481], ["H", 0.5, 0.8333, 0.3481], ["H", 0.5, 0.3333, 0.3481], ["H", 0.6667, 0.6667, 0.3481], ["H", 0.8333, 0.0, 0.3481], ["H", 0.6667, 0.1667, 0.3481], ["H", 0.8333, 0.5, 0.3481], ["H", 0.0, 0.8333, 0.3481], ["H", 0.0, 0.3333, 0.3481], ["Si", 0.0034, 0.5023, 0.9999], ["Si", 0.1671, 0.8357, 0.0004], ["Si", 0.9968, 0.0049, 0.9992], ["Si", 0.1679, 0.3359, 0.0016], ["Si", 0.3318, 0.6658, 0.9986], ["Si", 0.3316, 0.1718, 0.9998], ["Si", 0.5071, 0.504, 0.0003], ["Si", 0.6685, 0.8363, 0.9999], ["Si", 0.5008, 0.0015, 0.9997], ["Si", 0.6673, 0.3321, 0.0011], ["Si", 0.8385, 0.6715, 0.9982], ["Si", 0.8317, 0.1673, 0.002], ["C", 0.1681, 0.6686, 0.0144], ["C", 0.3343, 0.0045, 0.0131], ["C", 0.1654, 0.1672, 0.0141], ["C", 0.3383, 0.5024, 0.0139], ["C", 0.4999, 0.8329, 0.0128], ["C", 0.5014, 0.3352, 0.014], ["C", 0.672, 0.6711, 0.0132], ["C", 0.8313, 0.0006, 0.0149], ["C", 0.6666, 0.168, 0.0153], ["C", 0.8346, 0.5031, 0.0125], ["C", 0.9992, 0.8369, 0.0133], ["C", 1.0, 0.3349, 0.0145], ["Si", 0.1672, 0.6669, 0.056], ["Si", 0.3335, 0.001, 0.0556], ["Si", 0.1663, 0.1661, 0.0561], ["Si", 0.3346, 0.5009, 0.0559], ["Si", 0.4998, 0.8331, 0.0555], ["Si", 0.4999, 0.3334, 0.0562], ["Si", 0.6681, 0.6678, 0.0559], ["Si", 0.8327, 0.9997, 0.0564], ["Si", 0.6664, 0.1668, 0.0566], ["Si", 0.8339, 0.5012, 0.0556], ["Si", 0.9993, 0.8336, 0.0557], ["Si", 0.0, 0.3339, 0.0563], ["C", 0.1667, 0.5, 0.07], ["C", 0.3333, 0.8333, 0.07], ["C", 0.1667, 1.0, 0.07], ["C", 0.3333, 0.3333, 0.07], ["C", 0.5, 0.6667, 0.07], ["C", 0.5, 0.1667, 0.07], ["C", 0.6667, 0.5, 0.07], ["C", 0.8333, 0.8333, 0.07], ["C", 0.6667, 1.0, 0.07], ["C", 0.8333, 0.3333, 0.07], ["C", 0.0, 0.6667, 0.07], ["C", 0.0, 0.1667, 0.07], ["Si", 0.1667, 0.5, 0.1121], ["Si", 0.3333, 0.8333, 0.1121], ["Si", 0.1667, 1.0, 0.1121], ["Si", 0.3333, 0.3333, 0.1121], ["Si", 0.5, 0.6667, 0.1121], ["Si", 0.5, 0.1667, 0.1121], ["Si", 0.6667, 0.5, 0.1121], ["Si", 0.8333, 0.8333, 0.1121], ["Si", 0.6667, 1.0, 0.1121], ["Si", 0.8333, 0.3333, 0.1121], ["Si", 0.0, 0.6667, 0.1121], ["Si", 0.0, 0.1667, 0.1121], ["C", 0.1667, 0.6667, 0.1262], ["C", 0.3333, 0.0, 0.1262], ["C", 0.1667, 0.1667, 0.1262], ["C", 0.3333, 0.5, 0.1262], ["C", 0.5, 0.8333, 0.1262], ["C", 0.5, 0.3333, 0.1262], ["C", 0.6667, 0.6667, 0.1262], ["C", 0.8333, 0.0, 0.1262], ["C", 0.6667, 0.1667, 0.1262], ["C", 0.8333, 0.5, 0.1262], ["C", 0.0, 0.8333, 0.1262], ["C", 0.0, 0.3333, 0.1262], ["Si", 0.1667, 0.6667, 0.1682], ["Si", 0.3333, 0.0, 0.1682], ["Si", 0.1667, 0.1667, 0.1682], ["Si", 0.3333, 0.5, 0.1682], ["Si", 0.5, 0.8333, 0.1682], ["Si", 0.5, 0.3333, 0.1682], ["Si", 0.6667, 0.6667, 0.1682], ["Si", 0.8333, 0.0, 0.1682], ["Si", 0.6667, 0.1667, 0.1682], ["Si", 0.8333, 0.5, 0.1682], ["Si", 0.0, 0.8333, 0.1682], ["Si", 0.0, 0.3333, 0.1682], ["C", 1.0, 0.5, 0.1821], ["C", 0.1667, 0.8333, 0.1821], ["C", 0.0, 0.0, 0.1821], ["C", 0.1667, 0.3333, 0.1821], ["C", 0.3333, 0.6667, 0.1821], ["C", 0.3333, 0.1667, 0.1821], ["C", 0.5, 0.5, 0.1821], ["C", 0.6667, 0.8333, 0.1821], ["C", 0.5, 1.0, 0.1821], ["C", 0.6667, 0.3333, 0.1821], ["C", 0.8333, 0.6667, 0.1821], ["C", 0.8333, 0.1667, 0.1821], ["Si", 1.0, 0.5, 0.2243], ["Si", 0.1667, 0.8333, 0.2243], ["Si", 0.0, 0.0, 0.2243], ["Si", 0.1667, 0.3333, 0.2243], ["Si", 0.3333, 0.6667, 0.2243], ["Si", 0.3333, 0.1667, 0.2243], ["Si", 0.5, 0.5, 0.2243], ["Si", 0.6667, 0.8333, 0.2243], ["Si", 0.5, 1.0, 0.2243], ["Si", 0.6667, 0.3333, 0.2243], ["Si", 0.8333, 0.6667, 0.2243], ["Si", 0.8333, 0.1667, 0.2243], ["C", 0.1667, 0.6667, 0.2383], ["C", 0.3333, 0.0, 0.2383], ["C", 0.1667, 0.1667, 0.2383], ["C", 0.3333, 0.5, 0.2383], ["C", 0.5, 0.8333, 0.2383], ["C", 0.5, 0.3333, 0.2383], ["C", 0.6667, 0.6667, 0.2383], ["C", 0.8333, 0.0, 0.2383], ["C", 0.6667, 0.1667, 0.2383], ["C", 0.8333, 0.5, 0.2383], ["C", 0.0, 0.8333, 0.2383], ["C", 0.0, 0.3333, 0.2383], ["H", 0.1667, 0.6667, 0.2621], ["H", 0.3333, 0.0, 0.2621], ["H", 0.1667, 0.1667, 0.2621], ["H", 0.3333, 0.5, 0.2621], ["H", 0.5, 0.8333, 0.2621], ["H", 0.5, 0.3333, 0.2621], ["H", 0.6667, 0.6667, 0.2621], ["H", 0.8333, 0.0, 0.2621], ["H", 0.6667, 0.1667, 0.2621], ["H", 0.8333, 0.5, 0.2621], ["H", 0.0, 0.8333, 0.2621], ["H", 0.0, 0.3333, 0.2621], ["Al", 0.2016, 0.4834, 0.7852], ["Al", 0.1268, 0.3037, 0.8865], ["O", 0.5733, 0.7843, 0.8142], ["O", 0.7435, 0.6217, 0.6992], ["O", 0.6857, 0.8334, 0.9617], ["O", 0.1382, 0.6861, 0.7024], ["O", 0.875, 0.1568, 0.7554], ["O", 0.399, 0.2048, 0.762], ["O", 0.7371, 0.0779, 0.9167], ["O", 0.5982, 0.29, 0.8094], ["Al", 0.7437, 0.8052, 0.8816], ["Al", 0.0376, 0.0111, 0.8203], ["O", 0.2959, 0.3551, 0.8667], ["Al", 0.5046, 0.2953, 0.9423], ["O", 0.8136, 0.3517, 0.7712], ["O", 0.1494, 0.447, 0.6935], ["Al", 0.8303, 0.0108, 0.9426], ["O", 0.1687, 0.3436, 0.9657], ["O", 0.6841, 0.3876, 0.6443], ["O", 0.8573, 0.9144, 0.9112], ["O", 0.3161, 0.061, 0.7044], ["Al", 0.7462, 0.6224, 0.7679], ["O", 0.9786, 0.0177, 0.9637], ["O", 0.7189, 0.1164, 0.8121], ["O", 0.6651, 0.4485, 0.7505], ["O", 0.9416, 0.6469, 0.7651], ["O", 0.9579, 0.2506, 0.8724], ["Al", 0.714, 0.4525, 0.7139], ["O", 0.3182, 0.3522, 0.6957], ["O", 0.8284, 0.6777, 0.6454], ["O", 0.9963, 0.5126, 0.6481], ["Al", 0.9568, 0.719, 0.84], ["O", 0.5653, 0.3547, 0.6919], ["O", 0.3939, 0.7775, 0.7589], ["O", 0.0302, 0.3821, 0.8074], ["O", 0.112, 0.6404, 0.9174], ["O", 0.514, 0.0106, 0.9642], ["Al", 0.0279, 0.7229, 0.9395], ["O", 0.0777, 0.035, 0.7627], ["O", 0.1608, 0.8493, 0.6477], ["Al", 0.8803, 0.9893, 0.7602], ["Al", 0.1653, 0.5367, 0.9408], ["O", 0.2046, 0.4336, 0.9149], ["O", 0.3362, 0.1756, 0.6475], ["O", 0.6869, 0.046, 0.6946], ["O", 0.42, 0.971, 0.8108], ["Al", 0.2465, 0.2956, 0.9369], ["O", 0.6114, 0.6522, 0.9043], ["O", 0.864, 0.9548, 0.7018], ["Al", 0.4774, 0.4666, 0.8855], ["O", 0.4981, 0.5097, 0.6477], ["O", 0.8812, 0.9972, 0.8029], ["O", 0.6591, 0.8719, 0.6502], ["Al", 0.8662, 0.2416, 0.7899], ["O", 0.6827, 0.9099, 0.7483], ["O", 0.5725, 0.1241, 0.746], ["Al", 0.0506, 0.5453, 0.8267], ["O", 0.8753, 0.5298, 0.8292], ["Al", 0.9907, 0.8381, 0.6567], ["Al", 0.7776, 0.1172, 0.8783], ["Al", 0.8694, 0.8027, 0.7109], ["O", 0.8122, 0.151, 0.9655], ["O", 0.6308, 0.1339, 0.8644], ["Al", 0.2223, 0.8714, 0.688], ["O", 0.5937, 0.4619, 0.8604], ["O", 0.0956, 0.0482, 0.8589], ["O", 0.5458, 0.189, 0.9181], ["Al", 0.47, 0.0866, 0.8854], ["Al", 0.551, 0.123, 0.8282], ["O", 0.1778, 0.3329, 0.6437], ["Al", 0.1814, 0.7762, 0.8896], ["Al", 0.5274, 0.7396, 0.7461], ["O", 0.35, 0.4976, 0.8045], ["O", 0.6858, 0.5887, 0.806], ["Al", 0.2798, 0.1997, 0.8481], ["O", 0.213, 0.3443, 0.7581], ["O", 0.8806, 0.4507, 0.7124], ["Al", 0.0316, 0.5125, 0.6855], ["Al", 0.2388, 0.2047, 0.7727], ["O", 0.0105, 0.5067, 0.9637], ["O", 0.1235, 0.1634, 0.9112], ["Al", 0.8232, 0.0221, 0.6701], ["Al", 0.0497, 0.8462, 0.7687], ["Al", 0.5328, 0.9222, 0.6737], ["O", 0.8417, 0.6774, 0.9584], ["O", 0.4085, 0.1515, 0.8556], ["Al", 0.0382, 0.9837, 0.8969], ["O", 0.8586, 0.7711, 0.8609], ["O", 0.3372, 0.6442, 0.6487], ["Al", 0.6549, 0.5135, 0.6639], ["O", 0.2352, 0.8919, 0.7602], ["O", 0.7376, 0.9471, 0.8612], ["Al", 0.6681, 0.6721, 0.9436], ["O", 0.0311, 0.8465, 0.8096], ["O", 0.3902, 0.8636, 0.7005], ["O", 0.5416, 0.5126, 0.9636], ["O", 0.5814, 0.6323, 0.763], ["Al", 0.6552, 0.1444, 0.9433], ["O", 0.8638, 0.8081, 0.7512], ["O", 0.0344, 0.8453, 0.6943], ["O", 0.854, 0.1673, 0.647], ["Al", 0.297, 0.4705, 0.6663], ["Al", 0.3772, 0.0534, 0.741], ["Al", 0.6072, 0.2823, 0.7695], ["Al", 0.3799, 0.2321, 0.6842], ["Al", 0.7024, 0.0729, 0.7334], ["O", 0.4214, 0.361, 0.9179], ["Al", 0.6828, 0.4557, 0.8295], ["O", 0.155, 0.8321, 0.9649], ["O", 0.0696, 0.8433, 0.9072], ["O", 0.1976, 0.6504, 0.8032], ["Al", 0.9527, 0.4993, 0.7503], ["Al", 0.7127, 0.9506, 0.8218], ["O", 0.3931, 0.6168, 0.7195], ["Al", 0.3209, 0.8253, 0.7891], ["O", 0.0978, 0.6913, 0.8553], ["O", 0.3564, 0.9067, 0.8901], ["O", 0.1362, 0.5337, 0.75], ["O", 0.2069, 0.1725, 0.8115], ["Al", 0.2805, 0.6989, 0.7253], ["O", 0.3364, 0.2053, 0.9629], ["O", 0.9695, 0.9853, 0.6459], ["O", 0.4785, 0.996, 0.6464], ["Al", 0.5307, 0.617, 0.8016], ["O", 0.6558, 0.3125, 0.964], ["O", 0.3182, 0.6491, 0.9629], ["Al", 0.2501, 0.4246, 0.7226]]}, "structure_after_r2scan": {"lattice_angstrom": [[9.228, 5.328, 0.0], [-9.228, 5.328, 0.0], [0.0, 0.0, 44.908]], "sites_fractional": [["Si", 0.9991, 0.5, 0.6117], ["Si", 0.1719, 0.8352, 0.6099], ["Si", 0.9953, 0.0021, 0.6087], ["Si", 0.1655, 0.3312, 0.6086], ["Si", 0.3338, 0.6608, 0.6122], ["Si", 0.3324, 0.1671, 0.6113], ["Si", 0.4961, 0.4982, 0.6098], ["Si", 0.6621, 0.8375, 0.6113], ["Si", 0.497, 0.0003, 0.6107], ["Si", 0.669, 0.3394, 0.6097], ["Si", 0.8298, 0.6642, 0.6082], ["Si", 0.8364, 0.1682, 0.6117], ["C", 0.1686, 0.6665, 0.598], ["C", 0.333, 0.0016, 0.5962], ["C", 0.1646, 0.1636, 0.5958], ["C", 0.3332, 0.4992, 0.5954], ["C", 0.4963, 0.8318, 0.5969], ["C", 0.4982, 0.3334, 0.5962], ["C", 0.6636, 0.6685, 0.5972], ["C", 0.8292, 0.9993, 0.5958], ["C", 0.6673, 0.1684, 0.598], ["C", 0.8365, 0.5027, 0.5951], ["C", 0.0008, 0.8337, 0.597], ["C", 0.999, 0.3347, 0.5965], ["Si", 0.1674, 0.6664, 0.5549], ["Si", 0.3333, 0.0003, 0.5543], ["Si", 0.1664, 0.1659, 0.5541], ["Si", 0.3336, 0.5002, 0.554], ["Si", 0.4991, 0.8326, 0.5547], ["Si", 0.4991, 0.333, 0.5543], ["Si", 0.6655, 0.667, 0.5544], ["Si", 0.8321, 0.9999, 0.5541], ["Si", 0.667, 0.167, 0.555], ["Si", 0.8344, 0.5003, 0.5538], ["Si", 0.0005, 0.8333, 0.5541], ["Si", 0.9992, 0.3336, 0.5545], ["C", 0.1667, 0.5, 0.5403], ["C", 0.3333, 0.8333, 0.5403], ["C", 0.1667, 1.0, 0.5403], ["C", 0.3333, 0.3333, 0.5403], ["C", 0.5, 0.6667, 0.5403], ["C", 0.5, 0.1667, 0.5403], ["C", 0.6667, 0.5, 0.5403], ["C", 0.8333, 0.8333, 0.5403], ["C", 0.6667, 1.0, 0.5403], ["C", 0.8333, 0.3333, 0.5403], ["C", 0.0, 0.6667, 0.5403], ["C", 0.0, 0.1667, 0.5403], ["Si", 0.1667, 0.5, 0.4981], ["Si", 0.3333, 0.8333, 0.4981], ["Si", 0.1667, 1.0, 0.4981], ["Si", 0.3333, 0.3333, 0.4981], ["Si", 0.5, 0.6667, 0.4981], ["Si", 0.5, 0.1667, 0.4981], ["Si", 0.6667, 0.5, 0.4981], ["Si", 0.8333, 0.8333, 0.4981], ["Si", 0.6667, 1.0, 0.4981], ["Si", 0.8333, 0.3333, 0.4981], ["Si", 0.0, 0.6667, 0.4981], ["Si", 0.0, 0.1667, 0.4981], ["C", 0.1667, 0.6667, 0.484], ["C", 0.3333, 0.0, 0.484], ["C", 0.1667, 0.1667, 0.484], ["C", 0.3333, 0.5, 0.484], ["C", 0.5, 0.8333, 0.484], ["C", 0.5, 0.3333, 0.484], ["C", 0.6667, 0.6667, 0.484], ["C", 0.8333, 0.0, 0.484], ["C", 0.6667, 0.1667, 0.484], ["C", 0.8333, 0.5, 0.484], ["C", 0.0, 0.8333, 0.484], ["C", 0.0, 0.3333, 0.484], ["Si", 0.1667, 0.6667, 0.442], ["Si", 0.3333, 0.0, 0.442], ["Si", 0.1667, 0.1667, 0.442], ["Si", 0.3333, 0.5, 0.442], ["Si", 0.5, 0.8333, 0.442], ["Si", 0.5, 0.3333, 0.442], ["Si", 0.6667, 0.6667, 0.442], ["Si", 0.8333, 0.0, 0.442], ["Si", 0.6667, 0.1667, 0.442], ["Si", 0.8333, 0.5, 0.442], ["Si", 0.0, 0.8333, 0.442], ["Si", 0.0, 0.3333, 0.442], ["C", 1.0, 0.5, 0.4281], ["C", 0.1667, 0.8333, 0.4281], ["C", 0.0, 0.0, 0.4281], ["C", 0.1667, 0.3333, 0.4281], ["C", 0.3333, 0.6667, 0.4281], ["C", 0.3333, 0.1667, 0.4281], ["C", 0.5, 0.5, 0.4281], ["C", 0.6667, 0.8333, 0.4281], ["C", 0.5, 1.0, 0.4281], ["C", 0.6667, 0.3333, 0.4281], ["C", 0.8333, 0.6667, 0.4281], ["C", 0.8333, 0.1667, 0.4281], ["Si", 1.0, 0.5, 0.386], ["Si", 0.1667, 0.8333, 0.386], ["Si", 0.0, 0.0, 0.386], ["Si", 0.1667, 0.3333, 0.386], ["Si", 0.3333, 0.6667, 0.386], ["Si", 0.3333, 0.1667, 0.386], ["Si", 0.5, 0.5, 0.386], ["Si", 0.6667, 0.8333, 0.386], ["Si", 0.5, 1.0, 0.386], ["Si", 0.6667, 0.3333, 0.386], ["Si", 0.8333, 0.6667, 0.386], ["Si", 0.8333, 0.1667, 0.386], ["C", 0.1667, 0.6667, 0.3719], ["C", 0.3333, 0.0, 0.3719], ["C", 0.1667, 0.1667, 0.3719], ["C", 0.3333, 0.5, 0.3719], ["C", 0.5, 0.8333, 0.3719], ["C", 0.5, 0.3333, 0.3719], ["C", 0.6667, 0.6667, 0.3719], ["C", 0.8333, 0.0, 0.3719], ["C", 0.6667, 0.1667, 0.3719], ["C", 0.8333, 0.5, 0.3719], ["C", 0.0, 0.8333, 0.3719], ["C", 0.0, 0.3333, 0.3719], ["H", 0.1667, 0.6667, 0.3481], ["H", 0.3333, 0.0, 0.3481], ["H", 0.1667, 0.1667, 0.3481], ["H", 0.3333, 0.5, 0.3481], ["H", 0.5, 0.8333, 0.3481], ["H", 0.5, 0.3333, 0.3481], ["H", 0.6667, 0.6667, 0.3481], ["H", 0.8333, 0.0, 0.3481], ["H", 0.6667, 0.1667, 0.3481], ["H", 0.8333, 0.5, 0.3481], ["H", 0.0, 0.8333, 0.3481], ["H", 0.0, 0.3333, 0.3481], ["Si", 0.0026, 0.5014, 0.9999], ["Si", 0.1661, 0.8321, 1.0], ["Si", 0.9974, 0.0014, 0.9993], ["Si", 0.1679, 0.3339, 0.0013], ["Si", 0.3312, 0.6625, 0.9989], ["Si", 0.3315, 0.1679, 0.0004], ["Si", 0.504, 0.5019, 0.0003], ["Si", 0.6683, 0.8318, 0.9998], ["Si", 0.5002, 0.9974, 0.9998], ["Si", 0.6657, 0.3284, 0.0004], ["Si", 0.8361, 0.6666, 0.9981], ["Si", 0.8311, 0.1634, 0.0015], ["C", 0.1676, 0.6664, 0.0145], ["C", 0.3336, 0.0008, 0.013], ["C", 0.1654, 0.1655, 0.014], ["C", 0.3361, 0.4994, 0.0143], ["C", 0.4998, 0.8297, 0.0128], ["C", 0.5009, 0.333, 0.0138], ["C", 0.6707, 0.6675, 0.0136], ["C", 0.8313, 0.9979, 0.0147], ["C", 0.6663, 0.1651, 0.0149], ["C", 0.8331, 0.4989, 0.0124], ["C", 0.9988, 0.8337, 0.0131], ["C", 0.9995, 0.3329, 0.0137], ["Si", 0.167, 0.6666, 0.056], ["Si", 0.3333, 0.0001, 0.0556], ["Si", 0.1663, 0.166, 0.0561], ["Si", 0.3341, 0.5001, 0.056], ["Si", 0.4999, 0.8323, 0.0555], ["Si", 0.5, 0.3331, 0.056], ["Si", 0.668, 0.6673, 0.0559], ["Si", 0.8325, 0.999, 0.0563], ["Si", 0.6664, 0.1663, 0.0564], ["Si", 0.8334, 0.5002, 0.0556], ["Si", 0.999, 0.833, 0.0555], ["Si", 0.9999, 0.3335, 0.056], ["C", 0.1667, 0.5, 0.07], ["C", 0.3333, 0.8333, 0.07], ["C", 0.1667, 1.0, 0.07], ["C", 0.3333, 0.3333, 0.07], ["C", 0.5, 0.6667, 0.07], ["C", 0.5, 0.1667, 0.07], ["C", 0.6667, 0.5, 0.07], ["C", 0.8333, 0.8333, 0.07], ["C", 0.6667, 1.0, 0.07], ["C", 0.8333, 0.3333, 0.07], ["C", 0.0, 0.6667, 0.07], ["C", 0.0, 0.1667, 0.07], ["Si", 0.1667, 0.5, 0.1121], ["Si", 0.3333, 0.8333, 0.1121], ["Si", 0.1667, 1.0, 0.1121], ["Si", 0.3333, 0.3333, 0.1121], ["Si", 0.5, 0.6667, 0.1121], ["Si", 0.5, 0.1667, 0.1121], ["Si", 0.6667, 0.5, 0.1121], ["Si", 0.8333, 0.8333, 0.1121], ["Si", 0.6667, 1.0, 0.1121], ["Si", 0.8333, 0.3333, 0.1121], ["Si", 0.0, 0.6667, 0.1121], ["Si", 0.0, 0.1667, 0.1121], ["C", 0.1667, 0.6667, 0.1262], ["C", 0.3333, 0.0, 0.1262], ["C", 0.1667, 0.1667, 0.1262], ["C", 0.3333, 0.5, 0.1262], ["C", 0.5, 0.8333, 0.1262], ["C", 0.5, 0.3333, 0.1262], ["C", 0.6667, 0.6667, 0.1262], ["C", 0.8333, 0.0, 0.1262], ["C", 0.6667, 0.1667, 0.1262], ["C", 0.8333, 0.5, 0.1262], ["C", 0.0, 0.8333, 0.1262], ["C", 0.0, 0.3333, 0.1262], ["Si", 0.1667, 0.6667, 0.1682], ["Si", 0.3333, 0.0, 0.1682], ["Si", 0.1667, 0.1667, 0.1682], ["Si", 0.3333, 0.5, 0.1682], ["Si", 0.5, 0.8333, 0.1682], ["Si", 0.5, 0.3333, 0.1682], ["Si", 0.6667, 0.6667, 0.1682], ["Si", 0.8333, 0.0, 0.1682], ["Si", 0.6667, 0.1667, 0.1682], ["Si", 0.8333, 0.5, 0.1682], ["Si", 0.0, 0.8333, 0.1682], ["Si", 0.0, 0.3333, 0.1682], ["C", 1.0, 0.5, 0.1821], ["C", 0.1667, 0.8333, 0.1821], ["C", 0.0, 0.0, 0.1821], ["C", 0.1667, 0.3333, 0.1821], ["C", 0.3333, 0.6667, 0.1821], ["C", 0.3333, 0.1667, 0.1821], ["C", 0.5, 0.5, 0.1821], ["C", 0.6667, 0.8333, 0.1821], ["C", 0.5, 1.0, 0.1821], ["C", 0.6667, 0.3333, 0.1821], ["C", 0.8333, 0.6667, 0.1821], ["C", 0.8333, 0.1667, 0.1821], ["Si", 1.0, 0.5, 0.2243], ["Si", 0.1667, 0.8333, 0.2243], ["Si", 0.0, 0.0, 0.2243], ["Si", 0.1667, 0.3333, 0.2243], ["Si", 0.3333, 0.6667, 0.2243], ["Si", 0.3333, 0.1667, 0.2243], ["Si", 0.5, 0.5, 0.2243], ["Si", 0.6667, 0.8333, 0.2243], ["Si", 0.5, 1.0, 0.2243], ["Si", 0.6667, 0.3333, 0.2243], ["Si", 0.8333, 0.6667, 0.2243], ["Si", 0.8333, 0.1667, 0.2243], ["C", 0.1667, 0.6667, 0.2383], ["C", 0.3333, 0.0, 0.2383], ["C", 0.1667, 0.1667, 0.2383], ["C", 0.3333, 0.5, 0.2383], ["C", 0.5, 0.8333, 0.2383], ["C", 0.5, 0.3333, 0.2383], ["C", 0.6667, 0.6667, 0.2383], ["C", 0.8333, 0.0, 0.2383], ["C", 0.6667, 0.1667, 0.2383], ["C", 0.8333, 0.5, 0.2383], ["C", 0.0, 0.8333, 0.2383], ["C", 0.0, 0.3333, 0.2383], ["H", 0.1667, 0.6667, 0.2621], ["H", 0.3333, 0.0, 0.2621], ["H", 0.1667, 0.1667, 0.2621], ["H", 0.3333, 0.5, 0.2621], ["H", 0.5, 0.8333, 0.2621], ["H", 0.5, 0.3333, 0.2621], ["H", 0.6667, 0.6667, 0.2621], ["H", 0.8333, 0.0, 0.2621], ["H", 0.6667, 0.1667, 0.2621], ["H", 0.8333, 0.5, 0.2621], ["H", 0.0, 0.8333, 0.2621], ["H", 0.0, 0.3333, 0.2621], ["Al", 0.2017, 0.4568, 0.7847], ["Al", 0.135, 0.2808, 0.8865], ["O", 0.5753, 0.7566, 0.8139], ["O", 0.7444, 0.5971, 0.6995], ["O", 0.6887, 0.8265, 0.9616], ["O", 0.1323, 0.6665, 0.7032], ["O", 0.8748, 0.1277, 0.7554], ["O", 0.3984, 0.1785, 0.7621], ["O", 0.739, 0.0571, 0.9163], ["O", 0.6015, 0.2637, 0.8089], ["Al", 0.7513, 0.7849, 0.8816], ["Al", 0.0374, 0.9812, 0.8216], ["O", 0.3031, 0.3311, 0.8664], ["Al", 0.4977, 0.2598, 0.9411], ["O", 0.8148, 0.3244, 0.7702], ["O", 0.1529, 0.4372, 0.6932], ["Al", 0.8336, 0.996, 0.9424], ["O", 0.1711, 0.343, 0.9648], ["O", 0.6843, 0.3794, 0.6443], ["O", 0.8642, 0.8978, 0.9112], ["O", 0.3148, 0.0404, 0.7042], ["Al", 0.7455, 0.5948, 0.7672], ["O", 0.9834, 0.0151, 0.9637], ["O", 0.7218, 0.0892, 0.8116], ["O", 0.6647, 0.4207, 0.7499], ["O", 0.9415, 0.6209, 0.7644], ["O", 0.9643, 0.2256, 0.873], ["Al", 0.7113, 0.4242, 0.713], ["O", 0.312, 0.3299, 0.695], ["O", 0.827, 0.6721, 0.6457], ["O", 0.9964, 0.5042, 0.6478], ["Al", 0.9587, 0.692, 0.8399], ["O", 0.5603, 0.3339, 0.6915], ["O", 0.3917, 0.7495, 0.7577], ["O", 0.031, 0.3557, 0.807], ["O", 0.1231, 0.6156, 0.9167], ["O", 0.5122, 0.0031, 0.9642], ["Al", 0.0365, 0.689, 0.9408], ["O", 0.077, 0.0079, 0.7623], ["O", 0.1589, 0.8402, 0.6477], ["Al", 0.8797, 0.9614, 0.7612], ["Al", 0.1739, 0.515, 0.9414], ["O", 0.2155, 0.4159, 0.9141], ["O", 0.3335, 0.1644, 0.6471], ["O", 0.6827, 0.0235, 0.6945], ["O", 0.4245, 0.9445, 0.8096], ["Al", 0.2542, 0.2853, 0.9374], ["O", 0.6162, 0.6337, 0.904], ["O", 0.8539, 0.9241, 0.6994], ["Al", 0.4851, 0.445, 0.8854], ["O", 0.4974, 0.5013, 0.648], ["O", 0.8819, 0.9664, 0.8034], ["O", 0.6567, 0.8602, 0.649], ["Al", 0.8676, 0.2159, 0.7894], ["O", 0.682, 0.8824, 0.748], ["O", 0.5716, 0.0969, 0.7459], ["Al", 0.0528, 0.5191, 0.8264], ["O", 0.8775, 0.5035, 0.8289], ["Al", 0.9905, 0.8326, 0.6569], ["Al", 0.7828, 0.0939, 0.8779], ["Al", 0.8669, 0.7795, 0.7108], ["O", 0.8131, 0.143, 0.9649], ["O", 0.6357, 0.1094, 0.8636], ["Al", 0.2178, 0.8509, 0.688], ["O", 0.6, 0.4366, 0.8606], ["O", 0.1012, 0.0233, 0.86], ["O", 0.5477, 0.1638, 0.9168], ["Al", 0.4742, 0.0599, 0.8842], ["Al", 0.554, 0.0962, 0.8273], ["O", 0.1794, 0.33, 0.6436], ["Al", 0.1842, 0.7507, 0.8893], ["Al", 0.5265, 0.7125, 0.7454], ["O", 0.3503, 0.4702, 0.8036], ["O", 0.6859, 0.5599, 0.8053], ["Al", 0.2829, 0.1735, 0.8478], ["O", 0.2111, 0.3165, 0.7576], ["O", 0.8793, 0.4254, 0.7119], ["Al", 0.0293, 0.4951, 0.6848], ["Al", 0.237, 0.1772, 0.7726], ["O", 0.0132, 0.513, 0.9631], ["O", 0.1356, 0.1449, 0.912], ["Al", 0.8195, 0.0055, 0.669], ["Al", 0.0502, 0.8201, 0.7685], ["Al", 0.5289, 0.9033, 0.6726], ["O", 0.8347, 0.6629, 0.9593], ["O", 0.4114, 0.1242, 0.8547], ["Al", 0.0472, 0.9618, 0.8988], ["O", 0.8611, 0.7482, 0.8599], ["O", 0.3423, 0.6396, 0.6486], ["Al", 0.6527, 0.5005, 0.6642], ["O", 0.2354, 0.8671, 0.7599], ["O", 0.741, 0.9238, 0.8611], ["Al", 0.667, 0.6598, 0.944], ["O", 0.0334, 0.8195, 0.8095], ["O", 0.385, 0.8391, 0.6994], ["O", 0.5284, 0.5144, 0.964], ["O", 0.5811, 0.6056, 0.7625], ["Al", 0.6574, 0.1249, 0.9426], ["O", 0.8624, 0.7824, 0.7511], ["O", 0.034, 0.83, 0.6944], ["O", 0.8511, 0.1561, 0.6472], ["Al", 0.3037, 0.4631, 0.6662], ["Al", 0.3768, 0.0289, 0.7406], ["Al", 0.608, 0.2555, 0.7691], ["Al", 0.3758, 0.2117, 0.684], ["Al", 0.7016, 0.0451, 0.7333], ["O", 0.4298, 0.3435, 0.9182], ["Al", 0.6853, 0.4293, 0.8291], ["O", 0.1539, 0.8229, 0.9645], ["O", 0.0709, 0.8137, 0.9076], ["O", 0.1985, 0.6235, 0.8025], ["Al", 0.9531, 0.4733, 0.7497], ["Al", 0.7136, 0.9228, 0.8217], ["O", 0.3946, 0.5926, 0.7183], ["Al", 0.3213, 0.7986, 0.7882], ["O", 0.0997, 0.6638, 0.8551], ["O", 0.3598, 0.881, 0.8891], ["O", 0.1359, 0.5049, 0.7494], ["O", 0.205, 0.1426, 0.8116], ["Al", 0.2789, 0.673, 0.7237], ["O", 0.3347, 0.1927, 0.963], ["O", 0.9703, 0.9796, 0.6457], ["O", 0.4785, 0.986, 0.6465], ["Al", 0.5314, 0.5893, 0.8011], ["O", 0.6526, 0.3034, 0.9633], ["O", 0.3182, 0.6425, 0.9632], ["Al", 0.2452, 0.4003, 0.7222]]}, "definitions": "The barrier for holes is the channel's valence edge less the insulator's, and that for electrons is the insulator's conduction edge less the channel's. By our own rule, the glass's valence edge passes over one filled level for every 20 anions, which in oxides usually puts it 0.2 to 0.7 eV under the highest, and with nitrogen can put it further. Its conduction edge passes over up to as many empty levels that are spread over fewer than ten atoms.", "notes_on_the_results": {"known_limit": "Against 12 measured cases on GaN and SiC, ten of this method's conduction edges were within about 0.8 eV, as often high as low. MgO's was about 3 eV too low, and that of an oxide of Al and Ti 1.5 eV too high. So a change in the barrier for electrons between insulators was no better than predicting none. ", "why_null": "The main method's barriers for electrons are left null, as their mean misses the measurements on this pair by over 1 eV. The main method's barriers for holes are left null, as their mean misses the measurements on this pair by over 1 eV."}, "run_times": ["r²SCAN and HSE06 on the channel's crystal (8 atoms): 8 s on 16 vCPUs (Intel Xeon).", "melt, quench and vibrations of the glass with PET-MAD, 6 runs (125 atoms): 1,840 to 2,189 s each on 4 vCPUs (Intel Xeon).", "r²SCAN relaxation of the glass in the DFT code, 6 runs (125 atoms): 111 to 282 s each on 16 vCPUs (AMD EPYC, Intel Xeon).", "levels of the glass in the DFT code, once with HSE06 and twice with dielectric-dependent PBE0, 6 runs (125 atoms): 141 to 354 s each on 16 vCPUs (AMD EPYC, Intel Xeon).", "melt and quench of the insulator on the channel with PET-MAD, 10 runs (295 atoms): 689 to 2,245 s each on 16 vCPUs (AMD EPYC, Intel Xeon).", "r²SCAN relaxation of the stack in the DFT code, 10 runs (391 atoms): 114 to 280 s each on 16 vCPUs (AMD EPYC, Intel Xeon)."]}